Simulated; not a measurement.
{"material": "amorphous SiO₂/largely crystalline HfO₂ with an oxide layer of 50% Sn and 50% Sr", "family": "dipole layers between amorphous silica and largely crystalline hafnia", "design": {"dopant": "Sr", "codopant": "Sn", "share": 50}, "added_cations_1e14_per_cm2": {"Sn": 3.63, "Sr": 3.63}, "method": "Learned potentials made this structure. NEP89 quenched the two films, and PET-MAD relaxed them, and then, with every mass set to 25 u, melted the middle of the stack at 5000 K, held it at 3200 K for 4.5 ps, cooled it to 1400 K in 9 ps and then to 100 K, and relaxed it. r²SCAN at 500 eV (PAW, Γ point, dipole correction) then relaxed it for up to 12 steps, towards 0.12 eV/Å. Atoms tagged 0 stayed where the potentials put them, and those tagged 2 moved as one body. The undoped stacks' and crystalline oxides' values were calculated beforehand in the DFT code, with the same PAW files. A threshold shift is the vacuum step of a blank, which is the same stack with a layer of HfO₂, less this stack's.", "check_against_measurements": "This method missed its check: for six elements, differences between mean shifts were 0.32 V off, where 0.25 was allowed and predicting no change gives 0.44. That supports a large change's direction, and not its size. The other quantities are unchecked. No measured shift was compared for Sn. Measured with Sr alone, in other stacks: the most negative of five caps of unknown dose (Kirsch et al., Applied Physics Letters, 2008), whose shifts were 0.25 to 0.6 V in size (Sivasubramani et al., VLSI Symposium 2007).", "limits": "There is no silicon channel, gate metal or fixed charge, and the layer was put at the interface by hand. The potentials have no explicit long-range electrostatics. PET-MAD's energies favour large dipoles more than r²SCAN's do, so it probably exaggerates differences between layers. The slab's free faces can set its gap. The melt's height is fixed by an assumed volume for each oxide, which the added thickness mostly repeats.", "note": "This is one small glass. Its step scatters from glass to glass by 0.6 to 1.2 V, depending on the layer, so only the mean of many is a prediction. A state's shares are as the DFT code divides it among the atoms, and another division would give other shares.", "zero_of_the_shifts": "The blank only adds HfO₂ to HfO₂, which should shift nothing, yet its vacuum step lies 0.26 ± 0.05 V from that of the stack with no layer, for an unknown cause. So the zero of these shifts is unsure by about that much, and those from the blank were mostly more negative than the measured ones.", "threshold_shift_of_all_cells_V": {"mean": -0.624, "standard_error": 0.077, "cells": 123, "mean_from_the_stack_with_no_layer": -0.378}, "r2SCAN": {"vacuum_step_hafnia_less_silica_eV": -1.328, "slab_gap_eV": 3.59, "highest_filled_state_shares": {"O": 0.95, "Si": 0.0, "Hf": 0.05, "Sr": 0.0, "Sn": 0.0}, "lowest_empty_state_shares": {"O": 0.58, "Si": 0.04, "Hf": 0.14, "Sr": 0.03, "Sn": 0.21}, "threshold_shift_V": -0.533, "largest_force_left_eV_per_angstrom": 0.071, "dopants": {"Sn": {"effective_coordination_number": 5.25, "oxygen_bond_angstrom": 2.048, "share_of_its_oxygens_on_Si": 0.52, "share_of_its_oxygens_on_Hf": 0.57}, "Sr": {"effective_coordination_number": 5.39, "oxygen_bond_angstrom": 2.542, "share_of_its_oxygens_on_Si": 0.62, "share_of_its_oxygens_on_Hf": 0.43}}, "Si_O_Si_bridges": 39, "oxygens_on_one_Si": 18, "O_O_bonds": 0}, "structure_from_the_learned_potentials": {"cell_angstrom": [10.5, 10.5, 29.0], "elements": "O O O O Si O Si O O O O O Si O O Si Si Si O Si Si O O O Si O Si O O Si O O O Si O O O O O Si Si O O Si O O O O O Si Si O O O O O O Si Si O Si O O O Si Si O O Si O O Si O Hf Hf O O O O O O O O O O O O Hf O O Hf Hf O O O Hf Hf O O Hf O Hf Hf O Hf Hf Hf Hf O O Hf O Hf O O O O O O O O O O Hf O O O O Hf Hf Hf Hf O O O O Hf O Hf O O Hf O O Sr O Sr Sn O O O O O O O Sn O O O O Sn Sr Sr Sn", "tags": "01001111001000010100011011110001001000001110110010001011111100011010110121211222221112211222122211121112112111222212111121112122211212222221211111111111111111111111", "positions_angstrom": [[7.958, 3.794, 7.582], [6.139, 8.584, 10.01], [5.118, 6.359, 5.282], [9.864, 5.05, 6.031], [2.88, 9.737, 9.542], [0.643, 2.916, 9.57], [3.83, 3.31, 10.952], [6.537, 10.347, 12.626], [9.252, 0.925, 7.733], [0.346, 1.408, 5.6], [5.019, 2.164, 10.821], [6.62, 9.999, 7.596], [1.799, 3.466, 8.544], [5.679, 4.941, 7.371], [5.818, 0.955, 5.423], [0.941, 7.331, 14.278], [1.825, 1.175, 6.278], [7.148, 7.79, 11.048], [1.164, 7.209, 6.489], [4.845, 2.131, 5.974], [5.746, 4.946, 5.738], [6.674, 3.719, 9.605], [7.347, 3.23, 12.136], [1.703, 10.051, 6.283], [0.854, 1.494, 10.315], [5.272, 9.363, 14.576], [0.212, 5.97, 11.82], [1.784, 5.601, 12.114], [5.318, 7.782, 7.611], [0.31, 5.913, 7.063], [3.46, 8.271, 5.937], [2.912, 3.005, 12.213], [8.858, 8.914, 8.762], [5.643, 9.071, 8.545], [2.749, 8.926, 10.901], [2.117, 8.838, 8.362], [7.311, 4.863, 5.273], [4.976, 3.59, 5.222], [1.847, 2.175, 7.566], [2.095, 8.552, 6.764], [9.322, 7.394, 9.376], [8.418, 5.958, 14.984], [7.793, 0.536, 10.114], [9.296, 1.217, 6.104], [10.335, 6.945, 13.124], [3.117, 3.683, 9.509], [4.357, 10.012, 8.863], [9.771, 6.56, 8.088], [7.991, 6.792, 10.066], [6.4, 3.652, 8.055], [5.002, 7.804, 6.011], [8.697, 2.614, 5.528], [10.49, 7.098, 10.558], [8.28, 0.032, 5.554], [10.327, 0.248, 9.937], [4.616, 9.405, 18.033], [4.985, 4.456, 11.458], [8.964, 0.023, 9.053], [7.855, 0.022, 11.696], [8.623, 3.262, 14.518], [6.719, 10.214, 5.958], [3.318, 1.574, 5.7], [5.481, 2.404, 7.484], [8.911, 0.861, 12.577], [4.31, 2.705, 16.433], [8.514, 4.124, 6.085], [2.258, 0.752, 9.908], [6.064, 8.851, 5.334], [6.186, 3.312, 11.058], [7.004, 0.862, 15.061], [1.253, 4.799, 7.795], [6.743, 9.992, 14.238], [6.142, 2.447, 21.955], [8.98, 9.582, 19.506], [7.606, 2.445, 23.347], [6.771, 7.805, 16.803], [1.97, 4.14, 19.956], [0.888, 5.948, 21.958], [0.889, 9.452, 21.954], [0.891, 2.451, 21.964], [8.864, 9.461, 21.757], [3.653, 7.701, 23.714], [3.453, 7.791, 16.075], [8.059, 0.773, 17.875], [3.835, 5.499, 14.296], [6.459, 4.193, 23.777], [3.616, 9.462, 21.758], [0.721, 9.928, 16.379], [1.928, 5.942, 17.884], [3.651, 4.199, 23.724], [5.029, 7.696, 22.248], [7.611, 5.944, 23.346], [2.403, 0.038, 15.65], [1.214, 7.7, 23.767], [8.867, 2.448, 21.765], [5.023, 0.698, 22.247], [8.444, 1.785, 16.042], [2.132, 7.581, 19.903], [8.317, 8.928, 11.512], [10.273, 0.701, 22.249], [4.862, 0.674, 20.07], [6.069, 7.487, 18.592], [3.176, 9.41, 19.622], [6.464, 7.696, 23.773], [3.132, 5.824, 19.676], [3.229, 5.97, 16.259], [7.611, 9.449, 23.344], [3.09, 2.519, 19.788], [3.803, 3.08, 17.967], [9.942, 0.652, 20.096], [2.361, 5.948, 23.344], [6.138, 9.447, 21.958], [2.36, 2.449, 23.352], [8.899, 4.2, 23.721], [1.301, 5.977, 15.169], [1.207, 0.698, 23.776], [3.161, 3.165, 15.41], [9.822, 6.378, 17.098], [9.967, 7.864, 20.009], [6.544, 2.512, 18.889], [8.898, 0.697, 23.722], [9.196, 3.467, 17.027], [4.646, 4.254, 20.106], [5.785, 4.258, 18.401], [6.456, 0.698, 23.773], [9.646, 8.946, 17.612], [3.649, 0.701, 23.72], [1.21, 4.202, 23.778], [10.276, 7.701, 22.245], [6.069, 0.561, 18.472], [9.829, 4.73, 15.622], [10.275, 4.197, 22.253], [6.998, 9.276, 19.257], [8.866, 5.95, 21.761], [8.903, 7.702, 23.714], [3.618, 5.946, 21.761], [2.36, 9.452, 23.342], [3.616, 2.453, 21.766], [5.023, 4.194, 22.252], [5.618, 3.718, 16.361], [6.14, 5.944, 21.962], [0.581, 7.432, 18.401], [4.684, 7.68, 20.1], [1.698, 9.119, 17.993], [6.536, 5.043, 13.754], [2.311, 0.726, 19.582], [0.52, 9.412, 12.068], [4.087, 9.685, 16.077], [4.496, 5.967, 17.967], [10.128, 0.914, 15.813], [9.735, 4.687, 11.776], [0.077, 8.333, 15.282], [6.985, 5.748, 18.861], [0.507, 3.714, 14.13], [2.054, 8.233, 13.634], [9.501, 2.869, 12.691], [0.598, 1.795, 11.875], [4.847, 1.136, 16.696], [6.381, 7.07, 12.228], [7.975, 8.981, 14.556], [2.383, 4.218, 13.656], [3.924, 7.452, 12.366], [8.963, 2.679, 19.308], [8.576, 7.714, 16.01]]}, "structure_after_r2SCAN": {"cell_angstrom": [10.5, 10.5, 29.0], "elements": "O O O O Si O Si O O O O O Si O O Si Si Si O Si Si O O O Si O Si O O Si O O O Si O O O O O Si Si O O Si O O O O O Si Si O O O O O O Si Si O Si O O O Si Si O O Si O O Si O Hf Hf O O O O O O O O O O O O Hf O O Hf Hf O O O Hf Hf O O Hf O Hf Hf O Hf Hf Hf Hf O O Hf O Hf O O O O O O O O O O Hf O O O O Hf Hf Hf Hf O O O O Hf O Hf O O Hf O O Sr O Sr Sn O O O O O O O Sn O O O O Sn Sr Sr Sn", "tags": "01001111001000010100011011110001001000001110110010001011111100011010110121211222221112211222122211121112112111222212111121112122211212222221211111111111111111111111", "positions_angstrom": [[7.958, 3.794, 7.582], [6.104, 8.59, 10.002], [5.118, 6.359, 5.282], [9.864, 5.05, 6.031], [2.876, 9.75, 9.54], [0.66, 2.933, 9.584], [3.752, 3.219, 10.871], [6.283, 10.41, 12.41], [9.252, 0.925, 7.733], [0.346, 1.408, 5.6], [4.914, 2.065, 10.675], [6.62, 9.999, 7.596], [1.799, 3.466, 8.544], [5.679, 4.941, 7.371], [5.818, 0.955, 5.423], [0.407, 7.266, 14.113], [1.825, 1.175, 6.278], [7.034, 7.728, 11.039], [1.164, 7.209, 6.489], [4.845, 2.131, 5.974], [5.746, 4.946, 5.738], [6.642, 3.72, 9.605], [7.209, 3.01, 12.07], [1.703, 10.051, 6.283], [0.825, 1.506, 10.318], [4.748, 9.546, 14.28], [-0.06, 5.832, 11.698], [1.496, 5.467, 12.036], [5.318, 7.782, 7.611], [0.31, 5.913, 7.063], [3.46, 8.271, 5.937], [2.746, 2.91, 12.049], [8.858, 8.914, 8.762], [5.643, 9.071, 8.545], [2.705, 8.954, 10.904], [2.117, 8.838, 8.362], [7.311, 4.863, 5.273], [4.976, 3.59, 5.222], [1.847, 2.175, 7.566], [2.095, 8.552, 6.764], [9.244, 7.379, 9.349], [7.876, 5.998, 14.833], [7.766, 0.506, 10.084], [9.296, 1.217, 6.104], [9.874, 6.692, 13.002], [3.137, 3.716, 9.436], [4.357, 10.012, 8.863], [9.771, 6.56, 8.088], [7.901, 6.779, 10.022], [6.4, 3.652, 8.055], [5.002, 7.804, 6.011], [8.697, 2.614, 5.528], [10.38, 7.055, 10.53], [8.28, 0.032, 5.554], [10.315, 0.261, 9.894], [3.958, 9.491, 17.786], [4.907, 4.303, 11.461], [8.947, 0.02, 9.036], [7.715, -0.032, 11.656], [8.225, 3.339, 14.374], [6.719, 10.214, 5.958], [3.318, 1.574, 5.7], [5.481, 2.404, 7.484], [8.764, 0.77, 12.586], [3.842, 2.709, 16.153], [8.514, 4.124, 6.085], [2.236, 0.766, 9.915], [6.064, 8.851, 5.334], [6.089, 3.175, 10.98], [6.446, 1.066, 14.798], [1.253, 4.799, 7.795], [6.254, 10.153, 14.037], [5.31, 2.585, 21.697], [8.271, 9.723, 19.21], [6.775, 2.582, 23.09], [6.165, 7.842, 16.617], [1.292, 4.242, 19.608], [0.057, 6.085, 21.7], [0.057, 9.589, 21.697], [0.06, 2.588, 21.707], [8.033, 9.598, 21.499], [2.821, 7.839, 23.456], [3.029, 7.879, 15.771], [7.41, 0.841, 17.674], [3.352, 5.407, 14.25], [5.627, 4.33, 23.519], [2.784, 9.599, 21.5], [0.131, 9.974, 16.076], [1.325, 6.126, 17.668], [2.819, 4.337, 23.467], [4.197, 7.833, 21.99], [6.78, 6.082, 23.089], [1.818, 0.007, 15.293], [0.382, 7.838, 23.509], [8.035, 2.586, 21.508], [4.191, 0.835, 21.989], [7.889, 1.889, 15.879], [1.412, 7.723, 19.69], [8.172, 8.875, 11.556], [9.441, 0.838, 21.992], [4.088, 0.798, 19.805], [5.41, 7.546, 18.388], [2.466, 9.543, 19.346], [5.632, 7.833, 23.515], [2.446, 5.961, 19.422], [2.653, 6.102, 16.057], [6.78, 9.587, 23.086], [2.414, 2.635, 19.47], [3.183, 3.185, 17.604], [9.208, 0.772, 19.864], [1.529, 6.085, 23.086], [5.307, 9.584, 21.7], [1.528, 2.586, 23.094], [8.067, 4.337, 23.463], [0.747, 5.997, 15.105], [0.376, 0.835, 23.518], [2.817, 2.842, 14.954], [9.208, 6.456, 16.929], [9.227, 8.012, 19.756], [5.88, 2.585, 18.72], [8.066, 0.834, 23.464], [8.631, 3.566, 16.869], [3.923, 4.345, 19.838], [5.143, 4.326, 18.188], [5.624, 0.835, 23.515], [9.022, 9.044, 17.332], [2.818, 0.838, 23.463], [0.379, 4.339, 23.521], [9.444, 7.838, 21.987], [5.403, 0.628, 18.296], [9.326, 4.798, 15.469], [9.443, 4.334, 21.995], [6.292, 9.361, 19.054], [8.034, 6.088, 21.503], [8.072, 7.839, 23.456], [2.787, 6.083, 21.503], [1.528, 9.59, 23.084], [2.784, 2.59, 21.508], [4.192, 4.331, 21.994], [5.151, 3.719, 16.144], [5.308, 6.081, 21.704], [-0.088, 7.561, 18.2], [3.948, 7.786, 19.832], [1.072, 9.206, 17.703], [6.126, 4.866, 13.667], [1.592, 0.866, 19.242], [0.409, 9.477, 11.982], [3.543, 9.789, 15.803], [3.888, 6.049, 17.745], [9.575, 1.03, 15.678], [9.511, 4.524, 11.537], [-0.478, 8.363, 14.99], [6.319, 5.813, 18.699], [0.132, 3.683, 14.027], [1.597, 8.059, 13.463], [9.264, 2.802, 12.611], [0.437, 1.761, 11.863], [4.334, 1.154, 16.508], [6.184, 7.002, 12.158], [7.436, 9.148, 14.502], [2.028, 4.053, 13.471], [3.717, 7.501, 12.447], [8.301, 2.808, 19.102], [7.975, 7.762, 15.827]]}, "run_times": ["melt and quench of 2 cells with the learned potential PET-MAD, 64 runs (164 atoms): 2,154 to 6,388 s each on 4 vCPUs (AMD EPYC, Intel Xeon).", "r²SCAN relaxation, 127 runs (164 atoms): 113 to 1,072 s each on 16 vCPUs (AMD EPYC, Intel Xeon).", "HSE06 single point, 3 runs (164 atoms): 432 to 1,224 s each on 16 vCPUs (AMD EPYC, Intel Xeon)."]}